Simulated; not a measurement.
{"formula": "V2TeSe3", "space_group": "Pm", "property": "relaxed structure and formation energy", "method": {"name": "r²SCAN+rVV10", "program": "dft", "known_error": "On layered crystals in our tests, it missed measured formation enthalpies by 0.08 eV per atom and volumes by 1.9% on average. Its competing phases and elements may have used any of our builds. Put on one zero, their energies agreed within 0.13 meV per atom in nine of ten, but about one magnetic run in fifty ended in another state."}, "notes": ["A learned potential took the relaxation's first steps, and DFT finished it. No distortion of lower symmetry was looked for, except any that an order of spins or orbitals brings, so the crystal may be unstable against one.", "The values with spin–orbit coupling rest on a further run, with no atom moved and the spins started along c. All the others leave it out.", "The hull is built from a list of measured and predicted phases of these elements, in the same method. Most of those were relaxed by a learned potential and then loosely by DFT, which in a few left the potential's cell as it was.", "In our tests the cohesive energies of 22 transition metals missed by 0.4 eV per atom on average, and a compound carries its elements' errors in proportion.", "The states at the Fermi level are averaged over about 0.1 eV.", "A label such as V1 counts that element's sites, in the structure's order.", "The formation energy is relative to bcc V, trigonal Te and trigonal Se.", "Our list of phases has no other structure of this formula, so none was compared.", "Without a U, r²SCAN+rVV10 can turn an insulating sulfide or selenide with moments into a metal, as r²SCAN did GaV₄S₈ in our tests, though most such metals had no gap in HSE06 either.", "r²SCAN+rVV10 can give a metal moments that are too large, or that the real one lacks, and can choose the wrong order."], "caution": "Some of these results are doubtful; see the notes after them.", "values": {"formation_energy_eV_per_atom": -0.768, "energy_above_hull_meV_per_atom": 74, "cohesive_energy_eV_per_atom": 4.18, "band_gap_eV": 0.0, "states_at_fermi_level_per_eV_per_atom": 0.4, "unenhanced_sommerfeld_coefficient_mJ_per_K2_per_mol_of_atoms": 0.95, "density_g_per_cm3": 5.91, "volume_Å3_per_atom": 21.82, "magnetic_order": "ferromagnetic", "kind_of_order_is_decided_in_this_method": false, "net_moment_μB_per_formula_unit": 2.52, "formation_energy_with_spin_orbit_eV_per_atom": -0.769, "band_gap_with_spin_orbit_eV": 0.0, "states_at_fermi_level_with_spin_orbit_per_eV_per_atom": 0.41, "dimensions_of_bonding": 2, "is_polar": true, "nearest_neighbours_Å": {"V–Se": 2.45, "V–Te": 2.77}, "neighbours": {"V1": "5 Se (1 at 2.46, 2 at 2.48 and 2 at 2.50 Å), 1 Te at 2.78 Å and 2 V at 3.17 Å [VSe₅Te octahedron, angles 82 to 99°]", "V2": "4 Se (3 at 2.45 and 1 at 2.57 Å), 2 Te at 2.77 Å and 2 V at 3.17 Å [VSe₄Te₂ octahedron, angles 76 to 100°]", "Te": "3 V (2 at 2.77 and 1 at 2.78 Å)", "Se1": "3 V (2 at 2.45 and 1 at 2.46 Å)", "Se2": "3 V (1 at 2.45 and 2 at 2.48 Å)", "Se3": "3 V (2 at 2.50 and 1 at 2.57 Å)"}, "lowest_mixture_of_other_formulas": [{"formula": "V5Se8", "space_group": "C2/m", "share_of_atoms": 0.542, "formation_energy_eV_per_atom": -0.987, "structure_is_from": "the Materials Project"}, {"formula": "V3Se4", "space_group": "C2/m", "share_of_atoms": 0.292, "formation_energy_eV_per_atom": -1.055, "structure_is_from": "the Materials Project"}, {"formula": "Te", "share_of_atoms": 0.167}], "energy_above_that_mixture_meV_per_atom": 74}, "structure": {"cell": {"a": 6.281, "b": 3.393, "c": 6.144, "beta": 89.83}, "sites": [["V", "1a", 0, 0, 0], ["V", "1b", 0.4256, 0.5, 0.0067], ["Te", "1a", 0.6451, 0, 0.7304], ["Se", "1a", 0.2946, 0, 0.2625], ["Se", "1b", 0.1368, 0.5, 0.7395], ["Se", "1b", 0.7861, 0.5, 0.2044]], "relaxed_in": "r²SCAN+rVV10", "before_relaxation": {"source": "a calculated one from the Open Quantum Materials Database", "space_group": "Pm", "cell": {"a": 6.209, "b": 3.362, "c": 6.459, "beta": 90.44}, "sites": [["V", "1a", 0, 0, 0], ["V", "1b", 0.4218, 0.5, 0.0072], ["Te", "1a", 0.6368, 0, 0.7411], ["Se", "1a", 0.2947, 0, 0.2554], ["Se", "1b", 0.1316, 0.5, 0.747], ["Se", "1b", 0.7862, 0.5, 0.198]]}}, "notes_on_the_results": {"notes": ["Through its 1 Te and 5 Se, V1 shares edges with 6 V. Through its 2 Te and 4 Se, V2 shares edges with 6 V.", "The strongest bonds, judged by their lengths, form layers, and the shortest contact between those is Se–Se at 3.53 Å.", "The magnetic order is undecided, since the lowest states are too close to rank with confidence."]}, "run_times": {"relaxation_and_ground_state": ["The learned potential PET-OMat, first guess at the structure, which DFT may not use (6 atoms): 7 s on 4 vCPUs (AMD EPYC).", "r²SCAN+rVV10 single point, 17 runs: from 8 s (6 atoms, 350 k-points, light settings) to 3.5 min (12 atoms, 200 k-points, spin-polarised, light settings) on 4 vCPUs, summing to 17 min.", "r²SCAN+rVV10 single point, 2 runs (spin-polarised, light settings): 13 s (6 atoms, 378 k-points) and 96 s (12 atoms, 192 k-points) on 16 vCPUs (AMD EPYC).", "r²SCAN+rVV10 relaxation, 2 runs (6 atoms, spin-polarised): 5 s (660 k-points, 6 steps) and 6 s (270 k-points, 9 steps) on one H100 GPU.", "r²SCAN+rVV10 relaxation, 2 runs (6 atoms, 288 k-points, spin-polarised): 45 s (5 steps) and 2.2 min (8 steps) on 4 vCPUs.", "r²SCAN+rVV10 relaxation, 3 runs (spin-polarised): from 32 s (6 atoms, 660 k-points, 6 steps) to 2.3 min (6 atoms, 660 k-points, 7 steps) on 16 vCPUs, summing to 3.9 min.", "r²SCAN+rVV10 single point with band energies (6 atoms, 660 k-points, bands at 452 k-points, spin-polarised): 4 s on one H100 GPU.", "r²SCAN+rVV10 single point with density of states (6 atoms, 180 k-points, 1,440-point k-mesh for the density of states, spin-polarised): 13 s on 16 vCPUs (AMD EPYC).", "r²SCAN+rVV10+SOC single point with density of states (6 atoms, 180 k-points, 1,440-point k-mesh for the density of states): 2.1 min on 16 vCPUs (AMD EPYC).", "Together these used 3.5 vCPU-hours and 16 s of an H100."]}}